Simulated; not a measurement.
{"material": "NbIr₃ on AlGaN₂(10-10)", "family": "contacts to nitride semiconductors", "design": {"semiconductor": "AlGaN2", "face": "(10-10)", "contact": "NbIr3"}, "name": "NbIr₃ on AlGaN₂(10-10)", "semiconductor": "AlGaN2", "semiconductor_face": "(10-10)", "contact": "NbIr3", "contact_structure": "relaxed from COD 1538111", "contact_space_group": "Pm-3m", "spin": "none, so any magnetic order is left out", "terminating_element": null, "segregated_element": null, "method": "Periodic cells of alternating semiconductor and contact, each with two interfaces and its own orientation of the contact, which takes the strain. The learned potential PET-MAD chose each cell's endings and arrangement. Our DFT code then relaxed all but the semiconductor's middle in r²SCAN (PAW, 480 eV). A barrier joins r²SCAN's Fermi level to the bulk's HSE06 band edges through the electrostatic potential in that middle, with spin–orbit coupling in the valence edge. It is the named face's, and the interface energy is the mean of that face's and the opposite one's. The interface energy is against the bulk semiconductor and the strained contact, whose strain energy is the learned potential's, at the chemical potentials given, which are in the middle of any range that is left free, and against the pure element for any added atoms. That with no reservoir has each cell at the potentials that favour it least, of those that the two crystals allow with the difference between the two mixed elements held as given. A relaxation has settled once its forces are under 0.12 eV/Å and the next step promises under 0.03 eV, or once they are under 0.35 eV/Å and two steps have gained under 0.03 eV.", "check_against_measurements": {"summary": "This method failed its comparison with measurements on such contacts. Against published electron barriers of 13 contacts on GaN and AlN, it was 1.16 eV off (root mean square), though studies of n-type and p-type layers differ by more than that among themselves. Within one study, the difference between two contacts was 1.00 eV off, which is worse than the 0.42 eV of predicting none. AlGaN₂, BN, most compounds and interface energies are unchecked. That comparison came before the search was made to favour stoichiometric faces, and a rerun of most of its cases was still worse than predicting none. The calculated gaps of GaN and AlN are 3.15 and 5.61 eV, against a measured 3.43 (Liu et al., MRS Proceedings) and 6.02 (Physical Review B 82, 075208, 2010). So these values are this method's, and aren't known to be a real contact's.", "properties": {}}, "notes": ["with one cell, the barrier is that of the arrangement found, and another search could give a different one", "this face is nonpolar, but the ordered crystal's two sides differ, so the barrier is one side's, and is rough, as the potential's slope in the semiconductor's middle is followed in a straight line to the face", "every interface is clean and at 0 K; the search lets the outer 3 to 4 Å of each crystal mix, which for a reactive metal can take up most or all of the contact, as that may be only 11 Å thick", "the search is short and can miss the lowest arrangement, and the barriers have no image lowering or band bending", "the k-mesh is shifted to leave out the zone's centre, so states at a band's very edge aren't sampled; a negative barrier means that the Fermi level lies in the band, and its size is rough", "VASP supplied the band edges' small steps from the k-mesh to the true extrema, and the spin–orbit shift", "the two mixed elements' chemical potentials differ as the energies of formation of AlN and GaN do, or as nearly as the contact allows", "in choosing the cells, any more or less N than a stoichiometric face has was priced at whichever end of the semiconductor's range of chemical potentials favours it least", "AlGaN₂ is an ordered crystal, which stands for the alloy with equal parts"], "electron_barrier_eV": 1.83, "hole_barrier_eV": 2.36, "hse06_band_gap_eV": 4.18, "interface_energy_J_per_m2": 2.2, "interface_energy_with_no_reservoir_J_per_m2": 2.96, "values_are": "means over the cells", "cells_without_a_result": 0, "barrier_standard_error_eV": 0.27, "barrier_standard_error_is": "from the 0.27 eV by which such a contact's cells usually scatter", "chemical_potentials_against_the_elements_eV": {"Al": -2.6, "Ga": -0.65, "N": -0.65, "Nb": -1.35, "Ir": -0.45}, "cells": [{"contact_face": "(110)", "contact_strains_percent": [6.7, -6.9], "area_angstrom2": 64.1, "formula": "Al32Ga37Ir36N68Nb16", "electron_barrier_eV": 1.83, "hole_barrier_eV": 2.36, "interface_energy_J_per_m2": 2.2, "rough_electron_barrier_at_the_opposite_face_eV": 1.41, "k_mesh": [4, 4, 1], "largest_force_eV_per_angstrom": 0.108, "relaxation_settled": true, "thickest_mixed_layer_angstrom": 0.4, "contact_atoms": 52, "contact_atoms_over_3.6_angstrom_from_the_semiconductors": 30, "structure_from_the_learned_potential": {"lattice_angstrom": [[6.291, 0.0, 0.0], [0.0, 10.195, 0.0], [0.058, -2.259, 36.364]], "species": ["Nb", "Nb", "Ir", "Ir", "Nb", "Ir", "Ir", "Ir", "Ir", "Ir", "Ir", "Ir", "Ir", "Nb", "Nb", "Nb", "Nb", "Ga", "Ga", "Ga", "Ga", "N", "N", "N", "N", "N", "N", "N", "Al", "N", "Al", "Al", "Al", "Ga", "Ga", "N", "Ga", "N", "N", "Ga", "N", "Al", "N", "Al", "N", "Al", "N", "Al", "N", "Ga", "N", "Ga", "N", "Ga", "N", "Ga", "N", "Al", "N", "Al", "N", "Al", "N", "Al", "N", "Ga", "N", "Ga", "N", "Ga", "N", "Ga", "N", "Al", "N", "Al", "N", "Al", "N", "Al", "N", "Ga", "N", "Ga", "N", "Ga", "N", "Ga", "N", "Al", "N", "Al", "N", "Al", "N", "Al", "N", "Ga", "N", "Ga", "N", "Ga", "N", "Ga", "N", "Al", "N", "Al", "N", "Al", "N", "Al", "N", "Ga", "N", "Ga", "N", "Ga", "N", "Ga", "N", "Al", "Al", "Al", "Al", "N", "N", "N", "N", "N", "Ga", "N", "Ga", "Ga", "N", "N", "Ga", "Al", "N", "Al", "Al", "N", "N", "Al", "N", "N", "Ga", "N", "Ga", "N", "N", "Ga", "Ga", "Nb", "Nb", "Ir", "Nb", "Ir", "Ga", "Ir", "Ir", "Ir", "Ir", "Ir", "Ir", "Ir", "Nb", "Nb", "Ir", "Ir", "Nb", "Ir", "Ir", "Ir", "Ir", "Ir", "Ir", "Nb", "Nb", "Nb", "Ir", "Ir", "Ir", "Ir", "Ir", "Ir", "Ir", "Ir", "Ir"], "cartesian_positions_angstrom": [[6.225, 0.151, -14.884], [4.007, 3.556, -14.677], [4.036, 8.713, -14.767], [5.99, 5.206, -14.687], [1.785, 7.076, -14.611], [1.877, 2.002, -14.493], [4.237, 0.91, -13.536], [1.855, 4.584, -13.475], [4.087, 6.456, -13.438], [1.891, 9.542, -13.393], [6.083, 2.955, -12.767], [6.039, 8.116, -12.678], [3.259, 2.88, -12.178], [-0.006, 5.678, -11.812], [0.008, 0.447, -11.717], [3.178, 5.346, -11.363], [3.157, 0.348, -11.304], [1.666, 7.926, -10.72], [4.522, 7.871, -10.66], [1.452, 2.746, -10.562], [4.872, 2.708, -10.45], [1.504, 5.839, -10.388], [4.878, 5.608, -10.342], [1.458, 0.694, -10.293], [4.868, 0.48, -10.286], [1.548, 8.328, -8.74], [4.714, 8.278, -8.705], [1.545, 3.256, -8.68], [1.547, 5.152, -8.589], [4.753, 3.215, -8.613], [4.757, 5.11, -8.538], [1.541, 10.2, -8.542], [4.747, 10.152, -8.505], [-0.001, 7.643, -7.775], [3.127, 7.65, -7.779], [3.144, 5.681, -7.726], [3.136, 2.55, -7.757], [3.143, 0.582, -7.706], [0.012, 5.693, -7.671], [0.018, 2.54, -7.692], [0.002, 0.584, -7.647], [3.143, 0.004, -5.879], [3.141, 8.303, -5.946], [3.143, 5.108, -5.891], [3.142, 3.209, -5.939], [0.003, -0.007, -5.854], [-0.0, 8.3, -5.936], [0.005, 5.112, -5.867], [0.003, 3.219, -5.902], [1.573, 7.647, -4.994], [1.573, 5.681, -4.994], [1.573, 2.55, -4.994], [1.573, 0.584, -4.994], [4.718, 7.647, -4.994], [4.718, 5.681, -4.994], [4.718, 2.55, -4.994], [4.718, 0.584, -4.994], [4.718, 0.012, -3.178], [4.718, 8.314, -3.178], [4.718, 5.109, -3.178], [4.718, 3.217, -3.178], [1.573, 0.012, -3.178], [1.573, 8.314, -3.178], [1.573, 5.109, -3.178], [1.573, 3.217, -3.178], [3.145, 7.647, -2.27], [3.145, 5.681, -2.27], [3.145, 2.55, -2.27], [3.145, 0.584, -2.27], [0.0, 7.647, -2.27], [0.0, 5.681, -2.27], [0.0, 2.55, -2.27], [0.0, 0.584, -2.27], [0.0, 0.012, -0.454], [0.0, 8.314, -0.454], [0.0, 5.109, -0.454], [0.0, 3.217, -0.454], [3.145, 0.012, -0.454], [3.145, 8.314, -0.454], [3.145, 5.109, -0.454], [3.145, 3.217, -0.454], [4.718, 7.647, 0.454], [4.718, 5.681, 0.454], [4.718, 2.55, 0.454], [4.718, 0.584, 0.454], [1.573, 7.647, 0.454], [1.573, 5.681, 0.454], [1.573, 2.55, 0.454], [1.573, 0.584, 0.454], [1.573, 0.012, 2.27], [1.573, 8.314, 2.27], [1.573, 5.109, 2.27], [1.573, 3.217, 2.27], [4.718, 0.012, 2.27], [4.718, 8.314, 2.27], [4.718, 5.109, 2.27], [4.718, 3.217, 2.27], [0.0, 7.647, 3.178], [0.0, 5.681, 3.178], [0.0, 2.55, 3.178], [0.0, 0.584, 3.178], [3.145, 7.647, 3.178], [3.145, 5.681, 3.178], [3.145, 2.55, 3.178], [3.145, 0.584, 3.178], [3.145, 0.012, 4.994], [3.145, 8.314, 4.994], [3.145, 5.109, 4.994], [3.145, 3.217, 4.994], [0.0, 0.012, 4.994], [0.0, 8.314, 4.994], [0.0, 5.109, 4.994], [0.0, 3.217, 4.994], [1.576, 7.647, 5.893], [1.57, 5.686, 5.904], [1.575, 2.553, 5.887], [1.571, 0.589, 5.901], [4.714, 7.652, 5.904], [4.718, 5.687, 5.908], [4.719, 2.553, 5.894], [4.719, 0.587, 5.91], [1.569, 10.202, 7.698], [4.724, 10.204, 7.714], [1.566, 5.114, 7.712], [4.716, 5.114, 7.716], [1.587, 3.22, 7.708], [1.578, 8.312, 7.718], [4.726, 3.216, 7.721], [4.704, 8.312, 7.744], [3.137, 0.578, 8.614], [0.007, 7.638, 8.6], [0.011, 0.591, 8.629], [0.023, 2.553, 8.598], [3.149, 2.542, 8.6], [3.136, 5.69, 8.621], [6.284, 5.683, 8.64], [3.127, 7.648, 8.656], [3.118, 10.21, 10.401], [0.054, 8.335, 10.407], [0.032, 10.222, 10.437], [3.11, 5.108, 10.413], [0.075, 3.234, 10.412], [3.173, 3.22, 10.426], [6.287, 5.125, 10.466], [3.097, 8.325, 10.535], [4.705, 0.662, 11.248], [4.785, 2.677, 11.263], [4.663, 5.742, 11.315], [4.766, 7.791, 11.321], [1.566, 5.626, 11.334], [1.596, 0.617, 11.385], [1.524, 7.539, 11.537], [1.638, 2.644, 11.498], [4.263, 0.888, 13.22], [1.731, 9.917, 13.283], [1.893, 4.534, 13.266], [4.139, 6.02, 13.284], [6.102, 8.186, 13.461], [6.133, 3.063, 13.586], [2.058, 2.034, 14.652], [2.038, 7.144, 14.435], [3.928, 8.948, 14.683], [6.179, 5.626, 14.717], [4.013, 3.826, 14.712], [6.109, 0.497, 14.821], [1.939, 9.828, 16.161], [1.967, 4.723, 16.06], [6.148, 8.109, 16.06], [6.15, 2.981, 16.141], [4.063, 6.379, 16.086], [4.018, 1.271, 16.249], [4.016, 3.807, 17.452], [6.118, 0.406, 17.572], [1.927, 7.201, 17.388], [1.919, 2.094, 17.509], [4.033, 8.856, 17.428], [6.133, 5.49, 17.479], [6.119, 3.047, 18.876], [1.951, 9.857, 18.94], [4.06, 6.38, 18.829], [1.94, 4.68, 18.874], [4.05, 1.336, 18.938], [6.158, 8.118, 18.841], [1.894, 2.174, 20.242], [3.988, 8.933, 20.178], [6.12, 5.488, 20.226], [6.148, 0.399, 20.33], [1.99, 7.126, 20.139], [3.999, 3.846, 20.24]]}, "structure_relaxed_in_r2scan": {"lattice_angstrom": [[6.291, 0.0, 0.0], [0.0, 10.195, 0.0], [0.005, -2.168, 36.394]], "species": ["Nb", "Nb", "Ir", "Ir", "Nb", "Ir", "Ir", "Ir", "Ir", "Ir", "Ir", "Ir", "Ir", "Nb", "Nb", "Nb", "Nb", "Ga", "Ga", "Ga", "Ga", "N", "N", "N", "N", "N", "N", "N", "Al", "N", "Al", "Al", "Al", "Ga", "Ga", "N", "Ga", "N", "N", "Ga", "N", "Al", "N", "Al", "N", "Al", "N", "Al", "N", "Ga", "N", "Ga", "N", "Ga", "N", "Ga", "N", "Al", "N", "Al", "N", "Al", "N", "Al", "N", "Ga", "N", "Ga", "N", "Ga", "N", "Ga", "N", "Al", "N", "Al", "N", "Al", "N", "Al", "N", "Ga", "N", "Ga", "N", "Ga", "N", "Ga", "N", "Al", "N", "Al", "N", "Al", "N", "Al", "N", "Ga", "N", "Ga", "N", "Ga", "N", "Ga", "N", "Al", "N", "Al", "N", "Al", "N", "Al", "N", "Ga", "N", "Ga", "N", "Ga", "N", "Ga", "N", "Al", "Al", "Al", "Al", "N", "N", "N", "N", "N", "Ga", "N", "Ga", "Ga", "N", "N", "Ga", "Al", "N", "Al", "Al", "N", "N", "Al", "N", "N", "Ga", "N", "Ga", "N", "N", "Ga", "Ga", "Nb", "Nb", "Ir", "Nb", "Ir", "Ga", "Ir", "Ir", "Ir", "Ir", "Ir", "Ir", "Ir", "Nb", "Nb", "Ir", "Ir", "Nb", "Ir", "Ir", "Ir", "Ir", "Ir", "Ir", "Nb", "Nb", "Nb", "Ir", "Ir", "Ir", "Ir", "Ir", "Ir", "Ir", "Ir", "Ir"], "cartesian_positions_angstrom": [[6.244, 0.129, -14.856], [4.037, 3.452, -14.654], [4.067, 8.713, -14.782], [5.992, 5.113, -14.686], [1.791, 7.075, -14.503], [1.888, 1.976, -14.466], [4.245, 0.85, -13.466], [1.875, 4.535, -13.484], [4.163, 6.456, -13.451], [1.941, 9.546, -13.373], [6.071, 3.012, -12.76], [6.056, 8.107, -12.68], [3.294, 2.884, -12.122], [0.015, 5.661, -11.835], [-0.024, 0.441, -11.721], [3.19, 5.372, -11.407], [3.116, 0.431, -11.237], [1.714, 7.933, -10.738], [4.54, 7.81, -10.648], [1.43, 2.759, -10.582], [4.93, 2.688, -10.437], [1.51, 5.835, -10.392], [4.868, 5.646, -10.336], [1.409, 0.695, -10.273], [4.861, 0.487, -10.269], [1.551, 8.329, -8.725], [4.714, 8.278, -8.69], [1.541, 3.259, -8.676], [1.549, 5.155, -8.609], [4.761, 3.218, -8.604], [4.752, 5.111, -8.556], [1.53, 10.197, -8.538], [4.741, 10.148, -8.507], [0.002, 7.641, -7.784], [3.125, 7.647, -7.785], [3.144, 5.683, -7.72], [3.133, 2.556, -7.778], [3.137, 0.588, -7.703], [0.012, 5.696, -7.672], [0.024, 2.547, -7.693], [-0.005, 0.59, -7.635], [3.142, 0.007, -5.889], [3.142, 8.304, -5.937], [3.142, 5.107, -5.903], [3.143, 3.207, -5.935], [0.001, -0.008, -5.859], [0.0, 8.299, -5.928], [0.004, 5.114, -5.879], [0.004, 3.22, -5.889], [1.573, 7.647, -4.994], [1.573, 5.681, -4.994], [1.573, 2.55, -4.994], [1.573, 0.584, -4.994], [4.718, 7.647, -4.994], [4.718, 5.681, -4.994], [4.718, 2.55, -4.994], [4.718, 0.584, -4.994], [4.718, 0.012, -3.178], [4.718, 8.314, -3.178], [4.718, 5.109, -3.178], [4.718, 3.217, -3.178], [1.573, 0.012, -3.178], [1.573, 8.314, -3.178], [1.573, 5.109, -3.178], [1.573, 3.217, -3.178], [3.145, 7.647, -2.27], [3.145, 5.681, -2.27], [3.145, 2.55, -2.27], [3.145, 0.584, -2.27], [0.0, 7.647, -2.27], [0.0, 5.681, -2.27], [0.0, 2.55, -2.27], [0.0, 0.584, -2.27], [0.0, 0.012, -0.454], [0.0, 8.314, -0.454], [0.0, 5.109, -0.454], [0.0, 3.217, -0.454], [3.145, 0.012, -0.454], [3.145, 8.314, -0.454], [3.145, 5.109, -0.454], [3.145, 3.217, -0.454], [4.718, 7.647, 0.454], [4.718, 5.681, 0.454], [4.718, 2.55, 0.454], [4.718, 0.584, 0.454], [1.573, 7.647, 0.454], [1.573, 5.681, 0.454], [1.573, 2.55, 0.454], [1.573, 0.584, 0.454], [1.573, 0.012, 2.27], [1.573, 8.314, 2.27], [1.573, 5.109, 2.27], [1.573, 3.217, 2.27], [4.718, 0.012, 2.27], [4.718, 8.314, 2.27], [4.718, 5.109, 2.27], [4.718, 3.217, 2.27], [0.0, 7.647, 3.178], [0.0, 5.681, 3.178], [0.0, 2.55, 3.178], [0.0, 0.584, 3.178], [3.145, 7.647, 3.178], [3.145, 5.681, 3.178], [3.145, 2.55, 3.178], [3.145, 0.584, 3.178], [3.145, 0.012, 4.994], [3.145, 8.314, 4.994], [3.145, 5.109, 4.994], [3.145, 3.217, 4.994], [0.0, 0.012, 4.994], [0.0, 8.314, 4.994], [0.0, 5.109, 4.994], [0.0, 3.217, 4.994], [1.576, 7.642, 5.898], [1.571, 5.683, 5.897], [1.575, 2.551, 5.898], [1.573, 0.59, 5.888], [4.715, 7.649, 5.912], [4.718, 5.686, 5.899], [4.719, 2.55, 5.904], [4.72, 0.586, 5.901], [1.574, 10.199, 7.693], [4.73, 10.202, 7.716], [1.566, 5.107, 7.715], [4.715, 5.109, 7.717], [1.59, 3.214, 7.711], [1.582, 8.307, 7.709], [4.727, 3.211, 7.721], [4.712, 8.307, 7.739], [3.141, 0.584, 8.59], [0.016, 7.63, 8.613], [0.022, 0.588, 8.61], [0.022, 2.547, 8.616], [3.153, 2.543, 8.626], [3.137, 5.685, 8.608], [6.283, 5.679, 8.622], [3.131, 7.642, 8.663], [3.122, 10.21, 10.382], [0.075, 8.331, 10.405], [0.05, 10.215, 10.431], [3.101, 5.101, 10.416], [0.067, 3.226, 10.416], [3.182, 3.214, 10.445], [6.277, 5.119, 10.463], [3.095, 8.329, 10.501], [4.72, 0.64, 11.189], [4.792, 2.659, 11.319], [4.656, 5.756, 11.286], [4.764, 7.818, 11.313], [1.555, 5.624, 11.306], [1.608, 0.619, 11.363], [1.542, 7.531, 11.567], [1.634, 2.65, 11.516], [4.4, 0.718, 13.184], [1.742, 9.998, 13.286], [1.871, 4.541, 13.28], [4.122, 6.019, 13.245], [6.026, 8.299, 13.441], [6.078, 3.079, 13.619], [2.069, 2.048, 14.61], [2.037, 7.242, 14.207], [3.875, 8.931, 14.792], [6.179, 5.755, 14.739], [3.977, 3.931, 14.734], [6.124, 0.569, 14.872], [1.953, 9.924, 16.254], [1.934, 4.811, 16.114], [6.168, 8.138, 16.063], [6.126, 3.033, 16.165], [4.0, 6.463, 16.065], [3.987, 1.371, 16.253], [3.991, 3.816, 17.504], [6.051, 0.434, 17.572], [1.899, 7.193, 17.5], [1.87, 2.159, 17.586], [4.018, 8.804, 17.454], [6.069, 5.52, 17.484], [6.1, 3.156, 18.923], [1.955, 9.964, 18.951], [4.066, 6.469, 18.92], [1.921, 4.805, 18.856], [4.056, 1.477, 18.989], [6.157, 8.255, 18.873], [1.846, 2.173, 20.282], [3.95, 8.996, 20.227], [6.11, 5.437, 20.335], [6.122, 0.392, 20.32], [1.926, 7.159, 20.218], [3.92, 3.906, 20.33]]}}], "notes_on_the_results": {"notes": ["the search could add or remove atoms at the chemical potentials given, as if from a reservoir, and the interface energy includes what that gained; had the two crystals been their only source, with pure elements left over or the alloy's proportions shifted, the same cells would give 2.96 J/m², or less if those elements reacted in turn"]}, "run_times": ["structure search with the learned potential PET-MAD (189 atoms): 818 s on 16 vCPUs (AMD EPYC).", "r²SCAN relaxation in our DFT code (189 atoms): 320 s on 16 vCPUs (AMD EPYC).", "r²SCAN single point in our DFT code (189 atoms): 1,374 s on 16 vCPUs (AMD EPYC)."]}